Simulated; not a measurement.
{"formula": "Ag2HgGeS4", "space_group": "Pc", "property": "point defect", "of": {"defect": "S vacancy", "site": ["S", "2a", 0.3676, 0.3322, 0.267]}, "method": {"name": "r²SCAN supercell at one k-point, searched from several starting structures in PBEsol, corrected for its size, and set against HSE06's band edges", "program": "VASP 6.6.1, with our DFT code for the band edges and the permittivity, and pydefect 0.10.1 for the correction", "known_error": "Seven anion vacancies' levels were 0.6 eV from measured ones on average; formation energies were 0.5 eV off for Schottky and Frenkel pairs, nearly all in halides, and a like calculation of neutral oxygen vacancies was 0.8 eV off."}, "notes": ["The remaining notes are on the crystal's structure and ground state.", "r²SCAN puts Cu's and Ag's filled d levels too high, so such a compound's gap is typically 0.6 to 1.1 eV too narrow, and can close."], "caution": "Some of these results are doubtful; see the notes after them.", "values": {"host_band_gap_eV": 1.54, "stable_charges": null, "transition_levels": [{"charges": "+2/+1", "above_valence_band_eV": null, "below_conduction_band_eV": null}], "formation_energy_with_fermi_level_at_valence_band_top_eV": {"+2": -0.11, "+1": null}, "formation_energy_with_fermi_level_in_mid_gap_eV": null, "growth_for_these_energies": {"favours_the_defect": "most", "chemical_potentials_from_elements_at_0_K_eV": {"S": -0.6}, "in_equilibrium_with": ["elemental Ag", "elemental Ge", "elemental Hg"]}, "opposite_growth": {"chemical_potentials_from_elements_at_0_K_eV": {"S": 0.0}, "in_equilibrium_with": ["elemental S"], "adds_to_formation_energy_eV": 0.6}}, "structure": {"cell": {"a": 6.661, "b": 6.928, "c": 10.405, "beta": 129.46}, "sites": [["Ag", "2a", 0, 0.1512, 0], ["Ag", "2a", 0.2283, 0.317, 0.7537], ["Hg", "2a", 0.7211, 0.3116, 0.2383], ["Ge", "2a", 0.491, 0.1822, 0.4975], ["S", "2a", 0.1596, 0.1835, 0.5001], ["S", "2a", 0.3676, 0.3322, 0.267], ["S", "2a", 0.6081, 0.1179, 0.9922], ["S", "2a", 0.8278, 0.3295, 0.7285]], "relaxed_in": "r²SCAN", "starting_structure": "a calculated one from the Materials Project"}, "ground_state": {"method": "r²SCAN", "program": "our DFT code", "energy_above_hull_meV_per_atom": 0, "magnetic_order": "none"}, "notes_on_the_results": {"notes": ["Charges from +2 to 0 were calculated, in a supercell of 48 atoms whose images lie 9.6 Å apart. There, at one mean-value k-point, away from Γ, VASP relaxed nine defect structures with PBEsol, and then, with r²SCAN, the best at each charge that the defect held. A relaxation stops, often at its first step in the second functional, once it is predicted to gain under 4 meV more in the first or 8 meV in the second, and that gain is counted. One that runs out of steps may have up to 50 meV left. The size correction (after Kumagai and Oba) uses a static permittivity of 12.0 to 13.4 by axis. Of three sites it is on the one that is lowest at a charge of +2, by 0.03 and 0.24 eV in PBEsol. Its other charges were started only there, and on another site its levels may differ. Of the four sites that S has, only three were calculated.", "Aligned by the mean electrostatic potential, HSE06's valence-band top lies 0.44 eV below r²SCAN's, and its conduction-band bottom 0.23 eV above r²SCAN's, whose gap is 0.86 eV with the supercell's settings. These values leave out spin–orbit coupling, which narrows the ground state's gap by 0.02 eV. Unless it is said below, a deep level stays put while those edges move, so its depth changes by that edge's shift.", "The level (+2/+1) isn't settled: at a charge of +1, the search for a trapped electron found only one that has at most a quarter of its orbital on any one atom, and whose depth this method can't give. Such a carrier can still be a small polaron that one atom shares with its neighbours. By r²SCAN or r²SCAN+rVV10, with the self-interaction taken out, most that we examined had over two thirds of their orbital on seven atoms. Whatever that state's energy, the charges +2 and 0 cross 0.66 eV above the valence-band top and 0.88 eV below the conduction-band bottom.", "At a charge of +2, its nearest Ge (at first 2.24 Å away) moves about 0.7 Å outwards, its nearest Hg (at first 2.56 Å away) moves about 0.75 Å outwards, and its 2 nearest Ag (at first 2.58 Å away) move about 0.65 Å outwards. At a charge of 0, its nearest Ge (at first 2.24 Å away) moves about 0.5 Å inwards, its nearest Hg (at first 2.56 Å away) moves about 0.75 Å outwards, and its 2 nearest Ag (at first 2.58 Å away) move about 0.6 Å outwards.", "No run was made at a negative charge, since the search stops where PBEsol shows no level of the defect's own for more electrons, so such a state isn't ruled out.", "These further numbers aren't settled. A state at a charge of +1 isn't counted, since a carrier might trap itself more deeply. If it is counted, then by r²SCAN's own states, at +2, +1 and 0, the metastable (+2/+1) lies 0.49 eV below the conduction-band bottom. At a charge of +1 the search for a trapped electron found one that is bound by 0.52 eV, but only 23% of it lies on its leading atom. The distortion that traps the electron costs 0.51 eV, so that its light would peak at 0.51 eV.", "A separate search, for the crystal's doping limits, found this defect lower, with a formation energy at the valence-band top of 2.33 eV at a charge of −1 and 3.79 eV at −2, though perhaps on another site. So a stable charge or a level may be missing or wrong here. Whether a charge more negative than +1 is stable isn't known, since that turns on an energy that this method can't give.", "These numbers aren't settled, and are only for information. The charges that came out stable are +2 and 0. With the Fermi level at the valence-band top, the formation energy came out at 1.37 eV or less at a charge of +1 and 1.20 eV at 0. A bound isn't a run's energy, but that of the next charge with a weakly bound carrier added. Counted from the valence-band top, the runs put the level (+2/0) at 0.66 eV. In mid-gap the formation energy came out at 1.20 eV.", "With the Fermi level less than 0.06 eV above the valence-band top its energy is below zero, so it would form until it had pushed the Fermi level back."]}, "run_times": {"this_property": ["Our DFT code, HSE06 single point with band energies (16 atoms, 54 k-points, bands at 1 k-point): 2.2 min on 32 vCPUs (AMD EPYC).", "Our DFT code, r²SCAN single point with band energies (16 atoms, 54 k-points, bands at 4 k-points): 20 s on 4 vCPUs (AMD EPYC 9R45).", "Our DFT code, r²SCAN DFPT Γ-point phonons, permittivity and Born charges with their ground state (16 atoms, 72 k-points, 294-point k-mesh for the density and further k-points of its own for the field's response): 9.4 min on 16 vCPUs (Intel Xeon).", "pydefect, finite-size charge corrections, 12 runs: 2 to 3 s each on 4 vCPUs (AMD EPYC), summing to 29 s.", "Its runs, timed or not, include those on the perfect crystal, and any on an element, but not those behind its hull of competing phases."]}}